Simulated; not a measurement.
{"property": "core-level binding energies and their shifts (XPS)", "surface": "bare amorphous InGaZnO₄", "species": "What this step leaves on the surface.", "step": "Further dissociation, on bare amorphous InGaZnO₄: first Hf(NMe₂)₄ dissociates at its bond to NMe₂; and in this step the fragment gives NMe₂ to the face", "equation": "Hf(NMe₂)₃* → Hf(NMe₂)₂* + NMe₂*", "notation": "A star marks what is bound to the surface. NMe₂ is dimethylamido.", "molecules": ["Hf(NMe₂)₄, tetrakis(dimethylamido)hafnium (TDMAH)"], "structure_from": "r²SCAN+rVV10 in our DFT code relaxed it, after a search with a learned potential. Nothing here shows that the step occurs, and the product may have lower forms.", "series": ["Core levels after a step on several surfaces: first Hf(NMe₂)₄ dissociates at its bond to NMe₂; and in this step the fragment gives NMe₂ to the face, changing the surface", "Core levels after a step on bare amorphous InGaZnO₄: first HfL₄ dissociates at its bond to L; and in this step the fragment gives L to the face, changing the ligand L", "Core levels after a step on bare amorphous InGaZnO₄: Hf(NMe₂)₄ loses one NMe₂ after another, the first as it arrives from the gas, changing the number of ligands already lost"], "slab": "The slab was cut from a glass that the learned potential PET-MAD-S 1.6 quenched from the melt, and that r²SCAN+rVV10 relaxed to zero stress. Its lower part is held, and carries three split water molecules. That potential placed the water, and annealed the slab, and r²SCAN+rVV10 then chose among several forms. Here its cell has 51 O, 12 Zn, 12 In, 12 Ga, 30 H, Hf, 8 C and 4 N in all, on 1.16 nm², which makes 0.86 of the added species per nm². This is one patch of 1.2 nm² of one glass, whose sites differ from each other and from other patches'.", "definition": "A binding energy is the energy that takes one electron out of that atom's core shell, with the other electrons relaxed and the nuclei held, as in the main line of an X-ray photoelectron spectrum (XPS). It counts from the clean face's vacuum level, with the substrate's own lines held where they are on the clean face, as spectra are aligned in practice. A measured spectrum counts from the sample's Fermi level, and so lies several eV lower, so it's the distances between the lines here, the substrate's included, that compare with one. A shift is this line less the other, so that a positive one is a higher binding energy. Its initial-state part is the change in the depth of the shell's Kohn–Sham level without a hole, and its final-state part is the rest, which is negative where the hole is better screened. Satellites, multiplets and vibrations are left out.", "method": "Plane-wave PAW DFT in VASP 6.6.1, in r²SCAN, HSE06 and PBEsol, all on that one structure, with a cutoff of 450 eV, real-space projectors, Gaussian smearing of 0.05 eV, the Γ point, and the Coulomb kernel cut off across the vacuum. The PAW files are O, Zn, In_d, Ga_d, H, Hf_sv_GW, C and N_GW. Each energy is the difference of two self-consistent total energies, with and without the hole (ΔSCF). The hole is spherical and has no spin, and the rest of the core is frozen. The runs have no spin. The electron leaves the slab. Our own classical correction turns the thin slab, with a hole in every cell, into a thick solid with one hole. It treats the hole as a charge in a layered dielectric (after Komsa and Pasquarello, Phys. Rev. Lett. 110, 095505, 2013), whose permittivity is the slab's own answer to a field in r²SCAN. With a hole the bands' fillings are held, with few or no empty bands, so VASP's warnings of too few bands and of their order are expected. The energy is minimised until a step gains under 3 meV, or for at most 16 steps (twice, if those still gain over 30), in PBEsol from the ground state's orbitals, and then in each other functional from the last one's. That aims at the state which grows out of the ground state, though where the hole pulls an empty level down, electrons can drift into it. Charges are Bader's, from critic2, and count the hole's own. They're only a rough guide to a shift, since a hole makes its atom's basin swell, and the border between two atoms of one element moves easily. So a species' gain of Bader electrons overstates what the hole draws from the slab, most of all where its atom is bonded to the surface. A bond here is a distance within about 0.4 Å of the sum of two covalent radii.", "scale": "The calculation gives only differences, so each functional is made to match one measured line of each element, which no shift depends on: Hf 4f7/2 at 14.2 eV from the Fermi level in hafnium (as given by the X-Ray Data Booklet), with HSE06 made to match r²SCAN on HfCl4 gas instead; N 1s at 405.52 eV in NH3 gas (as given by Jana and Herbert, 2023); C 1s at 290.84 eV in CH4 gas (as given by Wang and Chong, 2025); O 1s at 539.9 eV in H2O gas (as given by Ozaki et al., 2016); In 3d5/2 at 443.9 eV from the Fermi level in indium (as given by the X-Ray Data Booklet), with HSE06 made to match r²SCAN on InMe3 gas instead; Ga 2p3/2 at 1116.4 eV from the Fermi level in gallium (as given by the X-Ray Data Booklet), with HSE06 made to match r²SCAN on GaMe3 gas instead; Zn 2p3/2 at 1021.8 eV from the Fermi level in zinc (as given by the X-Ray Data Booklet), with HSE06 made to match r²SCAN on ZnMe2 gas instead. ", "known_errors": "Our lab check was on OH, water and small molecules on oxides, half of them on TiO₂. r²SCAN missed 14 measured shifts between two lines of one element in one sample by 0.30 eV on average, or 11% of their mean size (HSE06 by 0.31 eV and PBEsol by 0.29 eV), and by 1.1 at most, and had the right sign in 14 of the 14 of 0.2 eV or more. It missed 4 distances between lines of unlike elements by 0.34 eV on average, or 0.16% (HSE06 by 0.26 eV and PBEsol by 0.53 eV), and by 0.5 at most. That met our own marks. It had no case like this one, with such a species on this sort of substrate, so these values' errors may be larger. A transition metal's own line in a compound is less sure: r²SCAN missed 6 measured shifts of Ti, Cr, Fe and Co between gases by 0.45 eV on average, or 18% (HSE06 by 0.30 eV). The scale of Hf, In, Ga and Zn is set in a metallic crystal, and carries over to other materials less well. On such scales r²SCAN's binding energies of gases were off from measurements by -0.1 to +0.1 eV for Sn, -1.2 to -0.3 eV for Ti, -1.1 to -0.3 eV for Cr, +0.3 to +0.4 eV for Fe and +0.2 to +0.9 eV for Co (at most 0.3%), and no other element was tested. A distance between such a line and another element's has that error too, and shifts between like compounds should be surer. On the molecules by which we chose the PAW files, r²SCAN's shifts differed on average from those of all-electron PySCF, whose whole core relaxes, by 0.04 eV for Hf (2%; 3 molecules; 0.25 eV in the final-state part alone), 0.04 eV for N (1%; 8 molecules; 0.02 eV in the final-state part alone), 0.05 eV for C (1%; 10 molecules; 0.03 eV in the final-state part alone), 0.03 eV for O (2%; 8 molecules; 0.05 eV in the final-state part alone), 0.04 eV for In (2%; 3 molecules; 0.08 eV in the final-state part alone), 0.04 eV for Ga (2%; 4 molecules; 0.29 eV in the final-state part alone) and 0.14 eV for Zn (6%; 3 molecules; 0.29 eV in the final-state part alone). In tests on a few insulators and semiconductors, a line moved by 0.03 eV on average and 0.16 at most with the holes twice as far apart, at the same coverage (21 holes, in PBEsol); by 0.03 eV on average and 0.10 at most with a thicker slab (9 holes, in PBEsol); by 0.01 eV on average and 0.08 at most with a finer k-mesh (15 holes, in PBEsol); by 0.03 eV on average and 0.13 at most with a cutoff of 600 eV and exact projectors (9 holes, in r²SCAN). Between our thin slabs of one compound, the distance of the substrate's own lines from each other varies by up to about 0.4 eV (0.7 in SrTiO₃). No shift of a surface species from a free molecule was checked against measurements, and such a one also has the error of the face's vacuum level. The lines are for this coverage, and include the field of the species in the other cells. In three PBEsol tests outside metals, a quarter of the coverage moved a line by 0.14 to 0.37 eV, or 14 to 27% of the species' change to the vacuum level. A line also depends on its structure: bonds 0.02 Å shorter moved one molecule's Hf 4f by 0.22 eV.", "doubts_on_the_structure": ["Each line's atom is described by its bonds in the structure that was used."], "not_calculated": "The lines of 6 further sorts of atom in or beside the species.", "substrate": {"about": "Its own lines are of a hole on one atom near the clean slab's middle, which is only 5 Å under its outermost atoms, moved by their initial-state shifts to the mean of that element's atoms there.", "binding_energy_eV": {"In 3d5/2": {"r²SCAN": 450.38, "HSE06": 450.5, "PBEsol": 450.19}, "Ga 2p3/2": {"r²SCAN": 1123.01, "HSE06": 1123.15, "PBEsol": 1122.76}, "Zn 2p3/2": {"r²SCAN": 1027.16, "HSE06": 1027.3, "PBEsol": 1027.0}, "O 1s": {"r²SCAN": 536.04, "HSE06": 536.05, "PBEsol": 536.09}}, "standard_deviation_of_those_atoms'_levels_in_r²SCAN_eV": {"In": 0.25, "Ga": 0.2, "Zn": 0.23, "O": 0.27}, "electronic_permittivity_in_the_slab's_middle_in_r²SCAN": 4.2, "change_of_the_vacuum_level_from_the_clean_face's_in_r²SCAN_eV": -1.08}, "lines": [{"line": "Hf 4f7/2", "atom": "Hf1", "which_is": "Hf in C4H12HfN2, bonded to 2 N, and to 3 O of the surface", "atoms_like_it_with_itself": 1, "bond_lengths_ang": {"N": [2.06, 2.26], "surface O": [1.92, 1.99, 2.23]}, "height_over_the_clean_face's_outermost_heavy_atom_ang": 0.2, "binding_energy_eV": {"r²SCAN": 21.22, "HSE06": 21.23, "PBEsol": 20.89}, "shifts": [{"from": "free Hf(NMe2)4's Hf bonded to 4 N", "eV": {"r²SCAN": 1.03, "HSE06": 1.04, "PBEsol": 0.97}, "initial-state_part_in_r²SCAN_eV": 1.81, "final-state_part_in_r²SCAN_eV": -0.78}], "in_r²SCAN": {"bader_charge_without_and_with_the_hole_e": [2.49, 2.56], "species'_gain_of_bader_electrons_with_the_hole": 0.5, "correction_for_the_hole's_images_already_included_eV": 2.96}}, {"line": "N 1s", "atom": "N2", "which_is": "N in C2H6N, bonded to 2 C, and to Ga and In of the surface", "atoms_like_it_with_itself": 1, "bond_lengths_ang": {"C": [1.47, 1.48], "surface Ga": [1.92], "surface In": [2.24]}, "height_over_the_clean_face's_outermost_heavy_atom_ang": -0.8, "binding_energy_eV": {"r²SCAN": 404.94, "HSE06": 405.09, "PBEsol": 405.03}, "shifts": [{"from": "free Hf(NMe2)4's N bonded to 2 C and Hf", "eV": {"r²SCAN": 1.98, "HSE06": 2.09, "PBEsol": 1.9}, "initial-state_part_in_r²SCAN_eV": 3.19, "final-state_part_in_r²SCAN_eV": -1.21}], "in_r²SCAN": {"bader_charge_without_and_with_the_hole_e": [-1.27, -1.19], "species'_gain_of_bader_electrons_with_the_hole": 0.33, "correction_for_the_hole's_images_already_included_eV": 2.81}}, {"line": "C 1s", "atom": "C3", "which_is": "C in C2H6N, bonded to 3 H and N", "atoms_like_it_with_itself": 2, "bond_lengths_ang": {"H": [1.09, 1.1, 1.1], "N": [1.45]}, "height_over_the_clean_face's_outermost_heavy_atom_ang": 1.6, "binding_energy_eV": {"r²SCAN": 290.95, "HSE06": 291.01, "PBEsol": 290.88}, "shifts": [{"from": "free Hf(NMe2)4's C bonded to 3 H and N (the mean of 8 such atoms, at 290.92 eV in r²SCAN, which lie from 290.85 to 290.98)", "eV": {"r²SCAN": 0.03, "HSE06": 0.07, "PBEsol": -0.01}, "initial-state_part_in_r²SCAN_eV": 0.93, "final-state_part_in_r²SCAN_eV": -0.9}], "in_r²SCAN": {"bader_charge_without_and_with_the_hole_e": [0.31, -0.77], "species'_gain_of_bader_electrons_with_the_hole": 0.18, "range_of_the_like_atoms'_initial-state_shifts_from_this_one_eV": [0.0, 0.14], "correction_for_the_hole's_images_already_included_eV": 3.08}}, {"line": "C 1s", "atom": "C4", "which_is": "C in C2H6N, bonded to 3 H and N", "atoms_like_it_with_itself": 2, "bond_lengths_ang": {"H": [1.09, 1.09, 1.09], "N": [1.48]}, "height_over_the_clean_face's_outermost_heavy_atom_ang": 0.1, "binding_energy_eV": {"r²SCAN": 291.57, "HSE06": 291.65, "PBEsol": 291.44}, "shifts": [{"from": "free Hf(NMe2)4's C bonded to 3 H and N (the mean of 8 such atoms, at 290.92 eV in r²SCAN, which lie from 290.85 to 290.98)", "eV": {"r²SCAN": 0.65, "HSE06": 0.72, "PBEsol": 0.55}, "initial-state_part_in_r²SCAN_eV": 1.75, "final-state_part_in_r²SCAN_eV": -1.1}], "in_r²SCAN": {"bader_charge_without_and_with_the_hole_e": [0.31, -0.78], "species'_gain_of_bader_electrons_with_the_hole": 0.17, "range_of_the_like_atoms'_initial-state_shifts_from_this_one_eV": [0.0, 0.14], "correction_for_the_hole's_images_already_included_eV": 2.89}}, {"line": "N 1s", "atom": "N5", "which_is": "N in C2H6N, bonded to 2 C, and to Ga of the surface", "atoms_like_it_with_itself": 1, "bond_lengths_ang": {"C": [1.45, 1.45], "surface Ga": [1.85]}, "height_over_the_clean_face's_outermost_heavy_atom_ang": 0.7, "binding_energy_eV": {"r²SCAN": 403.5, "HSE06": 403.59, "PBEsol": 403.62}, "shifts": [{"from": "free Hf(NMe2)4's N bonded to 2 C and Hf", "eV": {"r²SCAN": 0.54, "HSE06": 0.59, "PBEsol": 0.49}, "initial-state_part_in_r²SCAN_eV": 1.37, "final-state_part_in_r²SCAN_eV": -0.83}], "in_r²SCAN": {"bader_charge_without_and_with_the_hole_e": [-1.26, -1.18], "species'_gain_of_bader_electrons_with_the_hole": 0.29, "correction_for_the_hole's_images_already_included_eV": 2.97}}, {"line": "N 1s", "atom": "N6", "which_is": "N in C4H12HfN2, bonded to 2 C and Hf, and to Zn of the surface", "atoms_like_it_with_itself": 1, "bond_lengths_ang": {"C": [1.47, 1.47], "Hf": [2.26], "surface Zn": [2.02]}, "height_over_the_clean_face's_outermost_heavy_atom_ang": 0.8, "binding_energy_eV": {"r²SCAN": 404.03, "HSE06": 404.14, "PBEsol": 404.18}, "shifts": [{"from": "free Hf(NMe2)4's N bonded to 2 C and Hf", "eV": {"r²SCAN": 1.07, "HSE06": 1.14, "PBEsol": 1.05}, "initial-state_part_in_r²SCAN_eV": 2.05, "final-state_part_in_r²SCAN_eV": -0.98}], "in_r²SCAN": {"bader_charge_without_and_with_the_hole_e": [-1.27, -1.2], "species'_gain_of_bader_electrons_with_the_hole": 0.3, "correction_for_the_hole's_images_already_included_eV": 3.0}}, {"line": "N 1s", "atom": "N7", "which_is": "N in C4H12HfN2, bonded to 2 C and Hf", "atoms_like_it_with_itself": 1, "bond_lengths_ang": {"C": [1.45, 1.45], "Hf": [2.06]}, "height_over_the_clean_face's_outermost_heavy_atom_ang": 2.1, "binding_energy_eV": {"r²SCAN": 403.09, "HSE06": 403.16, "PBEsol": 403.24}, "shifts": [{"from": "free Hf(NMe2)4's N bonded to 2 C and Hf", "eV": {"r²SCAN": 0.13, "HSE06": 0.16, "PBEsol": 0.11}, "initial-state_part_in_r²SCAN_eV": 1.01, "final-state_part_in_r²SCAN_eV": -0.88}], "in_r²SCAN": {"bader_charge_without_and_with_the_hole_e": [-1.31, -1.2], "species'_gain_of_bader_electrons_with_the_hole": 0.26, "correction_for_the_hole's_images_already_included_eV": 3.14}}, {"line": "C 1s", "atom": "C8", "which_is": "C in C4H12HfN2, bonded to 3 H and N", "atoms_like_it_with_itself": 4, "bond_lengths_ang": {"H": [1.09, 1.1, 1.1], "N": [1.45]}, "height_over_the_clean_face's_outermost_heavy_atom_ang": 3.0, "binding_energy_eV": {"r²SCAN": 291.09, "HSE06": 291.15, "PBEsol": 291.04}, "shifts": [{"from": "free Hf(NMe2)4's C bonded to 3 H and N (the mean of 8 such atoms, at 290.92 eV in r²SCAN, which lie from 290.85 to 290.98)", "eV": {"r²SCAN": 0.17, "HSE06": 0.21, "PBEsol": 0.15}, "initial-state_part_in_r²SCAN_eV": 1.03, "final-state_part_in_r²SCAN_eV": -0.86}], "in_r²SCAN": {"bader_charge_without_and_with_the_hole_e": [0.4, -0.74], "species'_gain_of_bader_electrons_with_the_hole": 0.21, "range_of_the_like_atoms'_initial-state_shifts_from_this_one_eV": [-0.16, 0.61], "correction_for_the_hole's_images_already_included_eV": 3.27}}, {"line": "O 1s", "atom": "O9", "which_is": "surface O bonded to 3 Zn, and to Hf of the species", "atoms_like_it_with_itself": 1, "bond_lengths_ang": {"Zn": [1.91, 1.97, 2.0], "species Hf": [2.23]}, "height_over_the_clean_face's_outermost_heavy_atom_ang": -1.6, "binding_energy_eV": {"r²SCAN": 535.92, "HSE06": 535.92, "PBEsol": 536.04}, "shifts": [{"from": "the substrate's own line", "eV": {"r²SCAN": -0.12, "HSE06": -0.13, "PBEsol": -0.05}, "initial-state_part_in_r²SCAN_eV": -0.08, "final-state_part_in_r²SCAN_eV": -0.04}], "in_r²SCAN": {"bader_charge_without_and_with_the_hole_e": [-1.3, -0.81], "correction_for_the_hole's_images_already_included_eV": 2.8}}, {"line": "In 3d5/2", "atom": "In10", "which_is": "surface In bonded to 3 O, and to N of the species", "atoms_like_it_with_itself": 1, "bond_lengths_ang": {"O": [2.01, 2.06, 2.08], "species N": [2.24]}, "height_over_the_clean_face's_outermost_heavy_atom_ang": -1.0, "binding_energy_eV": {"r²SCAN": 450.3, "HSE06": 450.41, "PBEsol": 450.18}, "shifts": [{"from": "the substrate's own line", "eV": {"r²SCAN": -0.08, "HSE06": -0.1, "PBEsol": -0.02}, "initial-state_part_in_r²SCAN_eV": -0.09, "final-state_part_in_r²SCAN_eV": 0.01}], "in_r²SCAN": {"bader_charge_without_and_with_the_hole_e": [1.83, 2.25], "correction_for_the_hole's_images_already_included_eV": 2.8}}, {"line": "Ga 2p3/2", "atom": "Ga11", "which_is": "surface Ga bonded to 3 O, and to N of the species", "atoms_like_it_with_itself": 1, "bond_lengths_ang": {"O": [1.82, 1.89, 1.92], "species N": [1.85]}, "height_over_the_clean_face's_outermost_heavy_atom_ang": -1.1, "binding_energy_eV": {"r²SCAN": 1123.01, "HSE06": 1123.15, "PBEsol": 1122.8}, "shifts": [{"from": "the substrate's own line", "eV": {"r²SCAN": -0.01, "HSE06": 0.0, "PBEsol": 0.04}, "initial-state_part_in_r²SCAN_eV": -0.17, "final-state_part_in_r²SCAN_eV": 0.16}], "in_r²SCAN": {"bader_charge_without_and_with_the_hole_e": [1.83, 2.19], "correction_for_the_hole's_images_already_included_eV": 2.83}}, {"line": "Ga 2p3/2", "atom": "Ga12", "which_is": "surface Ga bonded to 3 O, and to N of the species", "atoms_like_it_with_itself": 1, "bond_lengths_ang": {"O": [1.81, 1.86, 1.89], "species N": [1.92]}, "height_over_the_clean_face's_outermost_heavy_atom_ang": -2.6, "binding_energy_eV": {"r²SCAN": 1123.25, "HSE06": 1123.4, "PBEsol": 1123.0}, "shifts": [{"from": "the substrate's own line", "eV": {"r²SCAN": 0.24, "HSE06": 0.25, "PBEsol": 0.25}, "initial-state_part_in_r²SCAN_eV": 0.2, "final-state_part_in_r²SCAN_eV": 0.04}], "in_r²SCAN": {"bader_charge_without_and_with_the_hole_e": [1.82, 2.19], "correction_for_the_hole's_images_already_included_eV": 2.71}}, {"line": "Zn 2p3/2", "atom": "Zn13", "which_is": "surface Zn bonded to 3 O, and to N of the species", "atoms_like_it_with_itself": 1, "bond_lengths_ang": {"O": [1.86, 1.97, 2.22], "species N": [2.02]}, "height_over_the_clean_face's_outermost_heavy_atom_ang": -1.0, "binding_energy_eV": {"r²SCAN": 1027.49, "HSE06": 1027.66, "PBEsol": 1027.36}, "shifts": [{"from": "the substrate's own line", "eV": {"r²SCAN": 0.34, "HSE06": 0.37, "PBEsol": 0.36}, "initial-state_part_in_r²SCAN_eV": 0.38, "final-state_part_in_r²SCAN_eV": -0.04}], "in_r²SCAN": {"bader_charge_without_and_with_the_hole_e": [1.25, 1.81], "correction_for_the_hole's_images_already_included_eV": 2.84}}], "agreement_of_the_functionals": {"shifts_whose_sign_they_agree_on": 9, "shifts_whose_sign_they_disagree_on": 0, "other_shifts_within_0.1_eV_of_zero_in_one_or_more": 4, "their_mean_span": "0.08 eV, or 17% of the shifts' mean size"}, "clean_face's_top_atoms'_binding_energies_in_r²SCAN_eV": ["Ga bonded to 4 O, 2.5 Å deep: 1122.68", "Ga bonded to 4 O, 1.2 Å deep: 1123.17", "Zn bonded to 3 O, 3.0 Å deep: 1027.48", "Zn bonded to 3 O, 1.9 Å deep: 1028.13", "O bonded to Ga and In, 0.0 Å deep: 535.19", "In bonded to 4 O, 1.1 Å deep: 450.23", "O bonded to 2 Ga and Zn, 3.1 Å deep: 536.43", "O bonded to Zn and 2 Ga, 0.9 Å deep: 537.14", "O bonded to Ga, Zn and In, 2.0 Å deep: 536.06", "O bonded to Ga, Zn and In, 2.1 Å deep: 536.50", "O bonded to 3 Ga, 2.8 Å deep: 535.98", "O bonded to 3 Ga, 1.5 Å deep: 537.15", "O bonded to 2 Ga, 0.4 Å deep: 535.70"], "structure": {"about": "In Å, with z along the outward normal. The atoms with lines are numbered, and the rest of the species and the slab's nearest atoms follow.", "cell_ang": [[10.829, 0.0, 0.0], [0.318, 10.751, 0.0], [0.0, 0.0, 26.0]], "atoms": ["Hf1 0.00 0.00 0.00", "N2 0.75 4.38 -1.03", "C3 -5.23 -3.65 1.46", "C4 1.56 3.59 -0.07", "N5 -6.08 -2.92 0.53", "N6 -1.83 -1.14 0.67", "N7 0.66 0.50 1.88", "C8 -0.08 1.37 2.78", "O9 -0.81 -1.01 -1.82", "In10 -1.31 3.53 -1.18", "Ga11 -5.59 -3.08 -1.25", "Ga12 1.53 4.30 -2.78", "Zn13 -2.58 -1.54 -1.16", "C -1.28 -2.39 1.22", "C -2.77 -0.54 1.62", "H -0.87 -2.22 2.22", "H -2.02 -3.20 1.28", "H -0.47 -2.75 0.58", "H -3.65 -1.19 1.78", "H -3.12 0.42 1.25", "H -2.30 -0.38 2.60", "C -7.47 -3.09 0.89", "H -7.66 -2.69 1.89", "H -8.13 -2.55 0.20", "H -7.77 -4.15 0.91", "H -4.18 -3.57 1.16", "H -5.48 -4.72 1.51", "H -5.33 -3.24 2.47", "C 0.64 5.77 -0.54", "H 1.75 2.59 -0.47", "H 1.04 3.49 0.88", "H 2.53 4.07 0.10", "H 0.01 6.35 -1.22", "H 0.16 5.78 0.44", "H 1.62 6.25 -0.47", "C 1.92 0.11 2.48", "H 2.52 -0.45 1.77", "H 2.50 0.99 2.79", "H 1.78 -0.51 3.38", "H -1.00 1.73 2.30", "H -0.37 0.86 3.71", "H 0.52 2.25 3.06", "O 1.11 5.64 -3.92", "O -6.52 -1.97 -2.36", "O 1.17 2.69 -3.63", "O -3.71 -3.00 -1.43", "O 3.37 3.91 -2.58", "Zn 0.40 -1.17 -3.30", "O -0.93 1.60 -0.51", "O -5.33 -4.91 -1.78", "O 1.79 -0.43 -0.75", "Zn -1.66 0.65 -2.52", "O -2.46 4.89 -0.26", "O -1.67 2.51 -2.94", "O -3.60 -0.19 -2.59", "O -2.33 -5.35 -2.99", "Ga -3.41 -4.83 -1.59", "O -0.61 0.46 -4.24", "In 3.23 2.21 -3.91", "Ga 3.08 -0.59 -1.98", "Zn 2.54 5.60 -5.26", "O -0.31 -2.45 -4.62", "In -1.15 -4.35 -4.32", "O 3.27 3.81 -5.56", "Ga -0.33 2.26 -4.70", "O 4.01 0.96 -2.37"]}, "run_times": ["the ground state of a slab in VASP, in PBEsol and then r²SCAN and then HSE06, with its answer to a field (130 atoms): 2,618 s on 16 vCPUs (Intel Xeon).", "a core hole of a slab in VASP, in PBEsol and then r²SCAN and then HSE06, 13 runs (130 atoms): 1,341 to 2,160 s each on 16 vCPUs (AMD EPYC, Intel Xeon)."]}